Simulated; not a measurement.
{"formula": "La5Tc2O12", "space_group": "C2/m", "property": "magnetic ordering temperature, exchange couplings and magnons", "method": {"name": "r²SCAN linear response, with a classical Monte Carlo", "program": "The DFT code and UppASD 6.0.2"}, "notes": ["The spins are turned slightly, with all the electrons free to relax, and the energy is mapped on E = −Σ J e·e over pairs of unit vectors, so a positive J favours parallel spins.", "The Curie–Weiss temperature is much rougher than an ordering temperature, and can have the wrong sign where couplings compete.", "A coupling's neighbours are the number of such pairs that an atom of its first site has, on average.", "With the same couplings, quantum spins S would have mean-field and Curie–Weiss temperatures (S + 1)/S times as large as these classical ones.", "An element's sites are numbered as they come in the structure.", "The remaining notes are on the crystal's structure and ground state.", "r²SCAN can choose the wrong magnetic order, or give one to a crystal that really has none."], "caution": "Some of these results are doubtful; see the notes after them.", "values": {"neel_temperature_K": null, "mean_field_temperature_K": 553, "curie_weiss_temperature_K": -204, "model_keeps_the_order": true, "magnon_bandwidth_meV": 165, "fastest_magnon_speed_km_per_s": 46, "mean_spins_with_what_they_induce_μB": {"Tc": 1.78}, "chief_couplings": [{"pair": "Tc–Tc", "distance_Å": 2.6, "neighbours": 1, "spins": "opposed", "J_meV": -108.5}, {"pair": "Tc–Tc", "distance_Å": 3.26, "neighbours": 1, "spins": "parallel", "J_meV": 47.0}, {"pair": "Tc–Tc", "distance_Å": 5.87, "neighbours": 2, "spins": "opposed", "J_meV": 6.6}, {"pair": "Tc–Tc", "distance_Å": 6.52, "neighbours": 1, "spins": "parallel", "J_meV": -0.9}, {"pair": "Tc–Tc", "distance_Å": 6.52, "neighbours": 1, "spins": "opposed", "J_meV": -0.4}, {"pair": "Tc–Tc", "distance_Å": 8.56, "neighbours": 4, "spins": "25% opposed", "J_meV": {"from": -0.46, "to": -0.01}}]}, "structure": {"cell": {"a": 13.032, "b": 5.869, "c": 7.917, "beta": 107.72}, "sites": [["La", "2a", 0, 0, 0], ["La", "4i", 0.3097, 0, 0.1458], ["La", "4i", 0.3127, 0, 0.6674], ["Tc", "4h", 0, 0.2219, 0.5], ["O", "4i", 0.001, 0, 0.6897], ["O", "4i", 0.4995, 0, 0.3377], ["O", "8j", 0.156, 0.2504, 0.0787], ["O", "8j", 0.1565, 0.2479, 0.5767]], "relaxed_in": "r²SCAN", "starting_structure": "a calculated one from the Open Quantum Materials Database"}, "ground_state": {"method": "r²SCAN", "program": "dft", "energy_above_hull_meV_per_atom": 0, "magnetic_order": "antiferromagnetic"}, "notes_on_the_results": {"notes": ["In this calculation it is an insulator, with a gap of 0.25 eV. That is judged on a k-mesh, between whose points so narrow a gap may close. The moment on O4 (0.11 μB) counts as induced, and not as a spin. Induced moments are by Hirshfeld's partitioning.", "All of one atom's couplings add up to: Tc +143 meV. In such a sum each counts as positive where it favours this order. The model fades them out between 7 and 14 Å, and each sum is of the faded ones, though the chief couplings are given whole. In the model, parallel spins lie 98 meV per spin above this order, with the structure held.", "This order isn't quite stable in the model, but cooling it in UppASD finds nothing that is lower by a thousandth of its energy.", "In a classical Monte Carlo (UppASD) it orders at 18 K, against 553 K in mean field. Its couplings of over a twentieth of the strongest join the spins only into chains. The Monte Carlo's figure then rests on what little holds the order together, and on the shape of the sample that was simulated, so it isn't given as a value. Whether and where the real crystal orders would also depend on quantum fluctuations and on the anisotropy, which is left out.", "The magnons are from linear spin-wave theory without anisotropy. The long waves' speed in the slowest direction couldn't be settled.", "The response is on a k-mesh of 60 points, with a smearing of 0.05 eV.", "The remaining notes are on the crystal's structure and ground state.", "Without a U, the gap in r²SCAN of a compound with moments on an open d shell can be several times too narrow."]}, "run_times": {"this_property": ["r²SCAN single point (38 atoms, 32 k-points, spin-polarised, light settings): 16 s on 16 vCPUs (Intel Xeon).", "r²SCAN single point with exchange couplings (38 atoms, 60 k-points, spin-polarised): 4.4 min on 16 vCPUs (Intel Xeon).", "UppASD, classical Heisenberg Monte Carlo temperature scan with the model's ground state and spin waves (4 spins and 152 couplings per cell, supercells of some thousands of spins): 2.3 min on 2 vCPUs (AMD EPYC).", "Together these used 80 vCPU-minutes."]}}